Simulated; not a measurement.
{"formula": "PdInBi", "space_group": "Cmcm", "property": "Bader charges", "method": {"name": "r²SCAN+rVV10, with Bader's analysis of the density", "program": "our DFT code", "known_error": "In our tests on over 100 crystals, our DFT code's and VASP's mean charges of an element differed by 0.01 e in the median, and by about 0.3 e at most, in perchlorates, where our DFT code's match a calculation with all the electrons."}, "notes": ["A Bader charge is not an oxidation state: in a salt it's usually smaller, and in an alloy it also counts how the atoms share the space.", "Our own script averages the atoms' charges, and gives any maximum of the density on a bond between two like atoms of a non-metal or metalloid to those atoms.", "Electrons between the atoms, as in an electride, count as an atom's unless the density has a maximum there.", "The values leave out spin–orbit coupling."], "structure": {"cell": {"a": 3.329, "b": 18.862, "c": 4.434}, "sites": [["Pd", "4c", 0, 0.0545, 0.25], ["In", "4c", 0, 0.4327, 0.25], ["Bi", "4c", 0, 0.6842, 0.25]], "relaxed_in": "r²SCAN+rVV10", "starting_structure": "a calculated one from the Alexandria database"}, "values": {"mean_charges_e": {"Pd": -0.61, "In": 0.55, "Bi": 0.06}, "mean_basin_volumes_Å3": {"Pd": 18.7, "In": 18.7, "Bi": 32.2}}, "ground_state": {"method": "r²SCAN+rVV10", "program": "our DFT code", "energy_above_hull_meV_per_atom": 67, "magnetic_order": "none"}, "run_times": {"this_property": ["Our DFT code, r²SCAN+rVV10 single point with Bader charges (6 atoms, 640 k-points): 32 s on 4 vCPUs (Intel Xeon)."]}}